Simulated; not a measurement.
{"formula": "ZrPt9Sb2", "space_group": "P4/mmm", "property": "plasma frequency and Fermi velocity", "method": {"name": "r²SCAN", "program": "The DFT code and BoltzTraP2 26.3.1", "known_error": "In our tests on 28 metals, its plasma frequencies missed the measured ones by 13% in the median and were mostly too high, most of all in the magnets Fe and FeSn, at 1.7 and 2.6 times the measured."}, "notes": ["BoltzTraP2 interpolated the bands from 624 irreducible k-points. The sums over the Fermi surface are at 300 K, without spin–orbit coupling. The plasma frequency is Drude's, unscreened. All electrons are taken to have one mean free path λ, which isn't calculated. Correlations that make electrons heavier are left out."], "values": {"plasma_frequency_eV": 2.93, "rms_fermi_velocity_1e5_m_per_s": 3.06, "resistivity_times_mean_free_path_1e-16_ohm_m2": 20.6, "lowest_plasma_frequency_eV": 2.33, "highest_plasma_frequency_eV": 3.19, "resistivity_times_mean_free_path_along_best_axis_1e-16_ohm_m2": 18.1, "resistivity_times_mean_free_path_along_worst_axis_1e-16_ohm_m2": 28.2}, "structure": {"cell": {"a": 3.957, "c": 12.891}, "sites": [["Zr", "1a", 0, 0, 0], ["Pt", "1c", 0.5, 0.5, 0], ["Pt", "2e", 0, 0.5, 0.5], ["Pt", "2h", 0.5, 0.5, 0.3087], ["Pt", "4i", 0, 0.5, 0.1542], ["Sb", "2g", 0, 0, 0.3451]], "relaxed_in": "r²SCAN", "starting_structure": "a calculated one from the Alexandria database"}, "ground_state": {"method": "r²SCAN", "program": "dft", "energy_above_hull_meV_per_atom": 102, "magnetic_order": "none"}, "notes_on_the_results": {"notes": ["The plasma frequency is 3.19 eV in the ab plane and 2.33 along c, with a root mean square of 2.93. On their own k-mesh, these sums have 0.59 states per eV and atom at the Fermi level.", "The resistivity times λ is 18.1 × 10⁻¹⁶ Ω m² in the ab plane and 28.2 along c, with a harmonic mean of 20.6."]}, "run_times": {"this_property": ["r²SCAN single point with band energies (12 atoms, 200 k-points, bands at 56 k-points): 22 s on 4 vCPUs (Intel Xeon).", "r²SCAN single point with band energies, 6 runs (12 atoms, 200 k-points): from 13 s to 41 s (both of those: bands at 320 k-points) on 16 vCPUs, summing to 2.3 min.", "BoltzTraP2, band interpolation and Boltzmann transport, 4 runs (12 atoms, 9 bands): from 4 s (56 irreducible k-points) to 8 s (624 irreducible k-points) on 4 vCPUs (AMD EPYC), summing to 20 s.", "Together these used 40 vCPU-minutes."]}}